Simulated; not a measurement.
{"formula": "Ti4Au2CN", "space_group": "P-3m1", "property": "optical response and colour of a metal", "method": {"name": "r²SCAN", "program": "dft", "known_error": "In our tests on 21 metals, its reflectance near 633 nm missed the measured one by 4 percentage points in the median, but by 19 to 28 in copper, TiN and AuAl₂, and in an earlier test by 38 in VN."}, "notes": ["The spectrum is that of independent particles, without local fields or spin–orbit coupling. The free electrons' damping isn't calculated, but taken as 0.1 eV. The transitions between bands are smeared by 0.1 eV, and their lifetimes, which would smooth peaks and dips, are left out.", "A reflectance is a flat surface's at normal incidence, and the colour is that of its mirror reflection in daylight. They and ε are means over polarisations. The film is free-standing and has that mean ε, and the sunlight is AM1.5G. The sphere is far smaller than the wavelength, and a value for a range is a mean over photon energy.", "r²SCAN puts the filled d bands of Au too high, so any transitions from them begin too low, in a true metal by some tenths of an eV.", "The lowest plasmon is taken as the first energy at which ε₁ rises through zero with an ε₂ under 2, or under 5 if that zero is sharp. The strongest peak of energy loss can lie far higher. Over 8 eV ε₁ often grazes zero, so the plasmon can be many eV wide, and another zero could have counted. Its energy hasn't been tested against measurement."], "structure": {"cell": {"a": 3.041, "c": 13.565}, "sites": [["Ti", "2d", "1/3", "2/3", 0.0863], ["Ti", "2d", "1/3", "2/3", 0.4169], ["Au", "2d", "1/3", "2/3", 0.7478], ["C", "1a", 0, 0, 0], ["N", "1b", 0, 0, 0.5]], "relaxed_in": "r²SCAN", "starting_structure": "a calculated one from the Open Quantum Materials Database"}, "values": {"unscreened_plasma_energy_of_free_electrons_eV": 3.05, "least_unscreened_plasma_energy_over_polarisations_eV": 2.64, "polarisation_of_plasmon_and_onset": "across c", "lowest_plasmon_eV": 11.74, "interband_onset_eV": null, "reflectance_percent": {"450 nm": 48, "550 nm": 49, "633 nm": 51, "650 nm": 51}, "permittivity_at_633_nm": {"ε1": 0.43, "ε2": 17}, "interband_ε2": {"0.5 eV": 65, "0.75 eV": 65, "1 eV": 57, "1.25 eV": 34, "1.5 eV": 25, "2 eV": 17, "3 eV": 13, "5 eV": 10}, "colour_CIELAB": {"L*": 76, "a*": -1, "b*": 2, "C*": 2}, "sunlight_absorbed_by_an_opaque_piece_percent": 42, "daylight_through_a_10_nm_film_percent": 26, "width_of_hyperbolic_range_eV": 0.0, "absorption_of_a_small_sphere_in_water_um2_per_um3": {"400 to 700 nm": 16, "700 to 1350 nm": 4.9}, "mean_interband_ε2_from_800_to_2500_nm": 48}, "ground_state": {"method": "r²SCAN", "program": "dft", "energy_above_hull_meV_per_atom": 55, "magnetic_order": "none"}, "notes_on_the_results": {"notes": ["The free electrons' plasma energy is 3.05 eV (3.2 across c and 2.6 along c). The plasmon is given for light polarised across c, where the crystal conducts best. That polarisation's ε₁ first rises through zero at 0.31 eV, but with an ε₂ of 79 that is too damped to count as a plasmon. The lowest zero that is sharp, or has little loss, is the plasmon at 11.74 eV.", "Up to 8 eV, the mean ε₂ of the transitions between bands has local peaks of 63 at 0.6 eV and 11 at 5.4 eV. For light polarised across c, the ε₂ of the transitions between bands is already over 1 at 0.3 eV, the lowest energy that is looked at, so no onset is given. A clear window, in which it stays under 1 just above the plasmon, is looked for only where the plasmon lies under 5 eV.", "At 633 nm, by axis, ε is 2.0 + 18i across c and −2.7 + 15i along c. Depending on the polarisation, it reflects 50% across c and 53% along c, a contrast of 3 points.", "Between 0.5 and 5 eV, a small sphere of it in water absorbs with its most prominent peak at 3.96 eV, where its cross-section for each volume is 44 μm² per μm³ and ε is −1.3 + 7.1i for the polarisation that absorbs most. The sphere's plasmon needs ε₁ near −3.5 and a small ε₂.", "From 2.41 eV to 4.04 eV, ε₁ is negative for one polarisation and positive for another, and that is the widest of several such stretches. But to count as hyperbolic it has to be larger in size than ε₂ in both, and no such range is 0.05 eV wide. Within that stretch it comes nearest at 3.68 eV, where ε is −3.3 + 9.5i across c and 4.2 + 8.3i along c."]}, "run_times": {"this_property": ["r²SCAN single point with independent-particle optics (8 atoms, 784 k-points, 103 bands, k·p interpolation between the k-points): 72 s on 4 vCPUs (AMD EPYC)."]}}